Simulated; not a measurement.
{"fragment": "SiH3SiH2SiH2", "formula": "Si3H7", "covered_by": "Ni*, 9 in the cell, or 7.8 a nm²", "face": "NiSi(111)", "about": "Part of a network of reactions for the thermal atomic layer deposition of NiSi on itself. The slab was cut from the crystal at rev-vdW-DF2's lattice (a = 5.156, b = 3.364, c = 5.600 Å), and is 8.2 Å thick, with its lowest 57% of atoms held and Ni and Si outermost. In rev-vdW-DF2 it had the lowest surface energy, by only 1 to 3%, of 39 endings of 9 low-index faces that aren't polar, each in its smallest cell, at chemical potentials midway between those of the film's equilibria with its two neighbouring solids. In rev-vdW-DF2's tests of this slab with Cl, CO and an adatom, a finer k-mesh than the energies' moved an energy of adsorption by up to 0.01 eV (0.8%), a wider cell (where the site was the same) by 0.009 eV (0.7%), and more held layers by 0.03 eV (2.3%), where the percentages are of those energies' mean size.", "method": "Plane-wave PAW DFT in our DFT code. rev-vdW-DF2 made the structures and vibrations, from starts that learned potentials proposed, and r²SCAN+rVV10, optB88-vdW and RPBE are single points on those structures. optB88-vdW is close kin to rev-vdW-DF2, so their agreement shows little. RPBE has no dispersion, so it binds large fragments too weakly, to the slab and to each other. A star marks what is adsorbed. Energies are electronic, with no zero-point energy unless they say so. PET-MAD ran with D3 dispersion. The slab is Ni42Si48, with its lowest 51 atoms held, in a cell of 1.16 nm² by 25 Å, with a dipole correction. Its k-mesh is 2×2 shifted for structures and 3×3 shifted for energies, which are extrapolated from a Gaussian smearing of 0.2 eV. Each energy had a search for lower electronic states. rev-vdW-DF2's also tested for a magnet, and the other methods have spin only where it found one. But r²SCAN+rVV10, which favours magnets, was tried with spin on this layer in any case. In a bond or a structure the slab's atoms are marked (s) and the layer's (l), and z is from the slab's highest atom under the layer alone. Atoms count as bonded within 1.22 times the sum of their covalent radii plus 0.1 Å, and hollows of different stacking aren't told apart. Wavenumbers are with the slab held still, so by the reduced mass the stretch of a bond to one of its atoms is too low, by up to about half where that atom is much the lighter. The layer is held still too, so the stretch of a heavy atom's bond to one of its light atoms can be several times too low. The layer serves as the surface. Its atoms stay near their places in the lowest arrangement found in which all touch the slab, and none of the slab's moves by over about 1.8 Å. Each energy is taken against that layer alone. Whatever the equation names is added to the whole layer. Whether such a layer would form, or last at a process's temperature, isn't tested here.", "the_layer_alone_in_rev-vdW-DF2": {"copies_by_their_bonds": {"Ni to 1 Ni and 3 Si": 6, "Ni to 2 Ni and 3 Si": 3}, "contacts_of_bonding_length_between_copies": {"Ni–Ni": 9}}, "known_errors": ["Against 9 binding energies of H, O and small molecules on Ru, Rh and Ir, derived from measurements, the mean absolute error was 0.33 eV (29% of the mean size) in rev-vdW-DF2, 0.49 (43%) in r²SCAN+rVV10, 0.33 (29%) in optB88-vdW and 0.29 (25%) in RPBE. In rev-vdW-DF2, all of them were too strong. RPBE's error is mostly that of NH₃ and two alkanes, which it binds too weakly or not at all. In rev-vdW-DF2, 7 differences between them of over 0.2 eV (0.61 on average) were 25% off, and 100% had the right sign. So rev-vdW-DF2 missed our pass mark (0.2 eV and 25%, with differences under 50% off and 85% right in sign). Trends between faces are barely tested. No measured case had a halogen, a precursor or a large ligand, or was on Mo or a compound.", "That check is of clean faces. Among spectators only two values were checked, water's binding among O on Ru and CO's barrier to burning among O on Rh (with 0.44 of a layer, against the measured 0.5), and the mean absolute error was 0.18 eV (20% of the mean size) in rev-vdW-DF2, 0.33 (37%) in r²SCAN+rVV10, 0.18 (21%) in optB88-vdW and 0.27 (30%) in RPBE. These are too few for a pass.", "A lower arrangement may exist. A fragment that is no step's reactant has seldom had such a start.", "Of 161 random states and tops on covered faces, a search twice as long from another seed found one lower by over 0.1 eV for 29 (18%), by 1.12 eV at most, and only a higher one for 25. It found one for 1 of the 2 that had none.", "In 14 random cases with no spin in the narrower cells, VASP's r²SCAN+rVV10 gave the saddles' heights over their two ends within 0.008 eV of this program's on average (1.0% of their mean size), and 0.04 eV at worst."], "search": "The learned potential PET-MAD relaxed 112 starts, and then 64 changes to the lowest. Another learned potential relaxed the lowest again, with more starts. DFT relaxed 2 of the proposed structures.", "reaction": "3 SiH4(g) → SiH3SiH2SiH2* + 2.5 H2(g)", "its_energy_eV": {"covered": {"rev-vdW-DF2": -3.92, "r²SCAN+rVV10": -4.62, "optB88-vdW": -3.57, "RPBE": -2.44, "range": "2.18 eV, 60% of their mean size (1.05 eV without RPBE)", "signs": "agree"}, "clean": {"rev-vdW-DF2": -1.06, "r²SCAN+rVV10": -1.17, "optB88-vdW": -1.0, "RPBE": -0.12}}, "rise_from_the_clean_face_eV": {"rev-vdW-DF2": -2.87, "r²SCAN+rVV10": -3.46, "optB88-vdW": -2.57, "RPBE": -2.32, "range": "1.14 eV, 41% of their mean size (0.89 eV without RPBE)", "signs": "agree"}, "in_rev-vdW-DF2": {"bonded": "Si to 2 Ni (×3); H to 1 Ni (×3)", "bonded_on_the_clean_face": "Si to 1 Ni and 1 Si; H to 1 Ni", "bonds_to_the_slab_Å": {"Si1–Ni(l)": [2.25], "Si1–Ni(s)": [2.36], "H3–Ni(l)": [1.6], "Si4–Ni(l)": [2.28, 2.32], "H5–Ni(l)": [1.65], "Si7–Ni(l)": [2.24, 2.34], "H9–Ni(l)": [1.59]}, "own_bonds_Å": {"Si1–H2": 1.5, "Si1–H3": 1.72, "Si1–Si4": 2.35, "Si4–H5": 1.63, "Si4–H6": 1.5, "Si4–Si7": 2.74, "Si7–H8": 1.49, "Si7–H9": 1.7, "Si7–H10": 1.5}, "bader_charge_e": 0.28, "bader_charges_e": {"Si1": 1.19, "Si4": 1.22, "Si7": 1.84}, "work_function_eV": {"the_layer_alone": 4.85, "with_it": 4.88}, "wavenumbers_cm-1": "100 141 167 186 246 278 291 305 346 376 411 436 493 545 568 634 682 703 720 916 968 1143 1240 1502 1530 1579 2089 2107 2125 2140", "structure_Å": "Si1 0.00 0.00 1.99; H2 -0.01 -1.30 2.74; H3 -1.51 0.64 2.51; Si4 1.98 1.15 2.50; H5 2.05 2.76 2.22; H6 2.42 1.14 3.93; Si7 3.40 -1.18 2.68; H8 4.68 -0.71 3.29; H9 3.76 -2.81 2.36; H10 2.43 -1.45 3.78; Ni(s) 0.08 -0.21 -0.36; Ni(l) -1.86 0.74 0.96; Ni(l) 2.71 -0.13 0.70; Ni(l) 2.89 2.43 0.84; Ni(l) 3.38 -2.49 0.85"}, "doubts": ["Some of these results are doubtful; see the notes after them."], "notes_on_the_results": {"doubts": ["In rev-vdW-DF2 1 of 2 starts of SiH3SiH2SiH2* didn't stay as they were. The lowest of those became SiH2SiH2SiH2* + H*, 0.01 eV above the given state, which may be short-lived."]}, "run_times": ["a search for a fragment's layers with the learned potential PET-MAD (117 atoms): 2,787 s on 16 vCPUs (AMD EPYC).", "anneals by molecular dynamics, and relaxations with a learned potential, and not DFT (99 atoms): 106 s on one shared H100.", "relaxations with a learned potential, and not DFT, 2 runs (99 to 109 atoms): 1 to 31 s each on one shared H100.", "rev-vdW-DF2 relaxation of a slab in our DFT code, 7 runs (99 to 109 atoms): 80 to 216 s each on 16 vCPUs (AMD EPYC, Intel Xeon).", "rev-vdW-DF2 single point on a slab in our DFT code, with a search for lower electronic states, 3 runs (99 to 109 atoms): 52 to 402 s each on 16 vCPUs (AMD EPYC, Intel Xeon).", "a search for a fragment's poses with the learned potential PET-MAD (109 atoms): 1,033 s on 16 vCPUs (AMD EPYC).", "r²SCAN+rVV10 single point on a slab in our DFT code, with a search for lower electronic states, 3 runs (99 to 109 atoms): 136 to 349 s each on 16 vCPUs (AMD EPYC).", "optB88-vdW single point on a slab in our DFT code, with a search for lower electronic states, 2 runs (99 to 109 atoms): 61 to 63 s each on 16 vCPUs (AMD EPYC).", "RPBE single point on a slab in our DFT code, with a search for lower electronic states, 2 runs (99 to 109 atoms): 67 to 71 s each on 16 vCPUs (AMD EPYC, Intel Xeon).", "rev-vdW-DF2 force constants of an adsorbate by finite differences in our DFT code, 2 runs (109 atoms): 740 to 802 s each on 16 vCPUs (Intel Xeon).", "r²SCAN+rVV10 single point on a slab in our DFT code, with a search for lower electronic states (109 atoms): 305 s on 32 vCPUs (AMD EPYC)."]}